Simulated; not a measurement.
{"formula": "Pm3SmO6", "space_group": "R-3", "property": "a calculation that gave no result", "of": {"calculation": "a search for hops corrected by DFT", "settings": {"ion": "O", "by": "interstitial", "charge": 0, "directions": 1}}, "method": {"name": "a search for hops corrected by DFT, for the crystal as relaxed in r²SCAN", "program": "UPET 0.3.1, and our DFT code"}, "notes": ["The remaining notes are on the crystal's structure and ground state.", "Pm and Sm are calculated as trivalent, with their 4f electrons held in the core, so those moments and levels are left out. Their PAW files are pslibrary's, regenerated with an added f projector that was set by agreement with VASP.", "Sm's empty 4f level may really lie below the conduction band, and narrow the gap.", "The gap in r²SCAN is usually too narrow, unless a real 4f level lies inside it."], "caution": "Some of these results are doubtful; see the notes after them.", "structure": {"cell": {"a": 9.952, "c": 11.689}, "sites": [["Pm", "18f", 0.0379, 0.2653, 0.2104], ["Sm", "3a", 0, 0, 0], ["Sm", "3b", 0, 0, 0.5], ["O", "18f", 0.0266, 0.2189, 0.4043], ["O", "18f", 0.028, 0.1868, 0.8699]], "relaxed_in": "r²SCAN", "starting_structure": "a calculated one from the Alexandria database"}, "ground_state": {"method": "r²SCAN", "program": "our DFT code", "energy_above_hull_meV_per_atom": 19, "magnetic_order_without_4f_moments": "none"}, "notes_on_the_results": {"notes": ["Those differ slightly, which adds to the error of any difference between the runs, and can by itself fail a check.", "No barrier is given for interstitial O in a neutral cell, since DFT didn't settle the saddle in 10 steps from the learned potential's structure. The search ran in the learned potential PET-OMat, in a supercell of 60 atoms that repeats every 10.0 Å, with the crystal's lattice held. The supercell is neutral, but its interstitial may pass charge to the crystal's bands, and a real one may be charged. As the potential relaxes it in this supercell, without DFT, the interstitial can rest in several forms. Form A is at (0.18, 0.10, 0.36), with 1 O at 1.51 Å. Form B, which is 0.08 eV higher, is at (0.42, 0.27, 0.39), with 1 O at 1.50 Å. Form C, which is 0.08 eV higher, is at (0.10, 0.15, 0.35), with 1 O at 1.51 Å. Form D, which is 0.17 eV higher, is at (0.42, 0.21, 0.28), with 1 O at 1.51 Å. In r²SCAN, form A is the lowest, and form B is 0.04 eV higher, form C is 0.08 eV higher and form D is 0.14 eV higher. Energies are counted from the interstitial's lowest form, and the potential's values, in the same supercell, are in brackets. Those values, all of the potential's other figures below and the lengths of the hops come from structures that the potential relaxed and DFT didn't. The interstitial's hops calculated in r²SCAN are one from form A to form C, in which 2 atoms move together, by 1.40 and 1.31 Å, with its saddle at 0.27 eV (0.24); one from form B to form D, in which 2 atoms move together, by 1.29 and 1.28 Å, at 0.69 eV (0.65); one from form A to form C, of 1.25 Å, at 0.83 eV (0.53); one from form B to form D, of 1.32 Å along ⟨102⟩, at 1.17 eV (0.66); one from form A to form D, of 2.17 Å, at 2.32 eV (0.69). DFT's steps broke off before they had settled the saddle at 1.17 eV and the saddle at 2.32 eV, so each of those energies is only the last step's, and is no result. For the lowest interstitial, the form that is 0.04 eV higher, the form that is 0.08 eV higher, the form that is 0.14 eV higher, the saddle at 0.69 eV and the saddle at 0.27 eV, DFT's energy is that of a structure which the potential relaxed and DFT didn't. The potential's own energies, on structures that it relaxed and DFT didn't, give 0.69 eV in this supercell. DFT has no energy for the saddle that limits the path, so none of its figures counts as a value. For such a defect a potential can be much farther from DFT than for a simple ion in a salt. In the supercell the potential has 0.65 eV for the saddle that limits its own easiest path, and on the same structures, with no atom moved, a second potential, MACE-MPA-0, has 0.57 eV.", "The remaining notes are on the crystal's structure and ground state.", "Another structure of this formula, one built by analogy in space group P1, lies 19 meV per atom below the crystal."]}, "run_times": {"this_calculation": ["The learned potential PET-OMat, relaxations and nudged elastic bands for an interstitial's hops, then single points of the smaller cell in MACE-MPA-0 (61 atoms, at least 32 paths, minima and saddles relaxed again with 181 atoms): 4.0 h on 16 vCPUs (AMD EPYC).", "The learned potential PET-OMat, finite-difference Hessian to precondition DFT's steps, 9 runs (61 atoms): 27 to 38 s each on 4 vCPUs (AMD EPYC), summing to 4.8 min.", "Our DFT code, r²SCAN single point, 31 runs (61 atoms, 1 k-point, spin-polarised): 36 to 94 s each on 4 vCPUs (Intel Xeon), summing to 29 min.", "Our DFT code, r²SCAN single point, 2 runs (61 atoms, 1 k-point, spin-polarised): 5.0 to 9.9 min each on 4 vCPUs (Intel Xeon).", "Together these used 67 vCPU-hours."]}}